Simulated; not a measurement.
{"material": "amorphous In₅₅Zn₄₅ oxide", "nominal_atomic_percent": {"In": 24.18, "O": 56.04, "Zn": 19.78}, "how_its_cells_were_made": "The learned potential PET-MAD-S 1.6 cooled 6 melts of about 99 atoms (starting temperature 2900 to 3400 K) at 65 to 220 K/ps, with its pressure corrected to DFT's, to 45% of their starting temperature, and then to 300 K in a few ps. VASP, in r²SCAN+rVV10 without spin, then relaxed each glass's atoms and volume at 0 K. Springs kept the hot anions from pairing. So fast a quench leaves more disorder than a real glass has, and the composition may really crystallise or unmix.", "cell": "Number 2 of 6. One cell's values scatter about the glass's.", "atoms_in_the_cell": {"In": 24, "O": 55, "Zn": 19}, "structure": {"method": "A learned potential's quench, last relaxed in r²SCAN+rVV10 by our DFT code.", "cubic_cell_side_angstrom": 10.787, "positions_angstrom": {"In": [[9.88, 9.67, 4.77], [6.88, 0.7, 4.68], [2.16, 10.14, 0.07], [6.67, 1.72, 8.08], [4.68, 8.73, 4.37], [0.18, 7.14, 9.32], [4.62, 10.26, 8.71], [1.14, 1.49, 4.9], [9.77, 6.81, 6.49], [9.41, 1.76, 7.06], [10.07, 2.78, 10.05], [7.84, 9.17, 7.53], [1.11, 4.09, 6.93], [5.6, 5.5, 2.18], [7.3, 4.46, 9.61], [5.48, 7.6, 10.3], [10.58, 5.0, 1.38], [2.81, 4.77, 10.44], [3.99, 5.92, 5.0], [9.92, 0.95, 1.95], [7.77, 6.51, 4.2], [7.63, 2.87, 2.05], [7.49, 8.9, 2.22], [0.62, 9.95, 8.05]], "O": [[2.22, 2.37, 3.25], [3.6, 3.18, 0.68], [3.02, 10.22, 4.87], [4.25, 7.77, 6.19], [6.29, 9.32, 0.59], [0.34, 0.09, 3.54], [6.46, 4.14, 0.81], [1.55, 8.82, 1.74], [7.2, 6.53, 9.65], [9.73, 8.36, 7.94], [0.37, 8.07, 5.29], [8.41, 3.0, 8.57], [10.78, 0.17, 6.36], [8.85, 8.29, 3.62], [8.36, 1.26, 3.34], [5.78, 1.75, 1.87], [1.97, 5.18, 5.3], [4.24, 6.46, 0.92], [0.47, 9.22, 9.97], [2.45, 2.19, 6.34], [5.84, 0.79, 9.89], [7.51, 2.21, 6.14], [10.73, 5.59, 7.85], [8.1, 10.16, 5.73], [5.28, 0.45, 7.02], [7.36, 6.75, 1.96], [10.52, 2.96, 5.6], [8.99, 9.93, 1.13], [10.19, 6.98, 0.54], [3.75, 8.9, 10.02], [1.76, 8.25, 7.64], [7.36, 4.31, 3.81], [4.56, 6.28, 8.74], [0.3, 2.35, 8.28], [4.21, 4.47, 3.4], [5.35, 4.95, 6.3], [6.04, 8.69, 8.39], [7.65, 7.14, 6.34], [2.97, 7.54, 3.82], [0.98, 3.75, 0.21], [0.69, 1.0, 0.54], [5.2, 1.99, 4.63], [1.97, 6.58, 10.19], [5.99, 9.96, 3.4], [8.6, 1.77, 0.43], [1.36, 5.72, 2.52], [2.67, 3.93, 8.45], [2.52, 0.21, 8.83], [9.12, 4.63, 10.69], [5.63, 3.36, 8.95], [8.31, 0.24, 8.49], [3.31, 0.2, 1.63], [9.72, 5.73, 4.67], [9.8, 3.37, 2.47], [5.69, 6.86, 3.95]], "Zn": [[3.93, 1.06, 5.78], [2.22, 10.1, 3.05], [2.01, 2.21, 1.23], [4.44, 4.47, 7.9], [7.76, 0.09, 10.47], [0.81, 6.57, 4.17], [2.22, 4.26, 3.49], [5.81, 6.96, 7.24], [2.29, 8.48, 5.8], [4.3, 2.47, 2.93], [3.06, 7.47, 8.74], [2.28, 2.01, 8.36], [5.28, 2.5, 0.05], [2.62, 7.19, 1.78], [9.34, 3.81, 4.31], [8.36, 6.51, 0.36], [5.22, 10.71, 1.48], [10.53, 8.81, 1.06], [6.24, 3.58, 5.27]]}}, "density": {"method": "The volume that VASP's r²SCAN+rVV10 gave after the learned potential's quench.", "known_error": "It was 4% from the measured density (root mean square) in 45 oxide glasses and dense films.", "g_per_cm3": 6.45}, "thermal_conductivity": {"method": "Calculated by the harmonic theory of Allen and Feldman, in r²SCAN+rVV10 without spin, by our plane-wave PAW DFT code. That relaxed the cell's atoms again at its volume, to 0.003 eV/Å, and found its force constants by perturbation theory, at 500 eV and Γ. They were interpolated to 4×4×4 wavevectors, with the long-ranged forces of the Born charges. A mode's diffusivity sums its couplings to the others by the heat flux, and we gave that sum's delta function a Gaussian's standard deviation of 0.96 meV, which is four spacings of the lower half of the modes. The modes have Bose–Einstein statistics, and the structure is frozen at every temperature. Anharmonicity, the long free paths of sound waves, any electrons' heat and a film's interfaces are left out.", "known_error": "It usually reads low, and it failed its check on films. For about 55 bulk oxide glasses at room temperature, it gave a median 0.8 of the measured value, and 0.65 to 1.1 for eight in ten. About a quarter of those were measured as diffusivities, which we multiplied by our own heat capacities. For 19 oxide and nitride films the median was 0.8 too, but that range was 0.5 to 1.6, and it predicted the changes between one laboratory's films no better than assuming none. In–Zn and In–Ga–Zn oxides read 0.45 to 0.75, and no oxide of Hf or Zr could be checked. Other temperatures are nearly unchecked, and the cold values can be much lower still, as Si₃N₄'s was at 100 K.", "at_300_k_w_per_m_k": 0.797, "along_x_y_and_z_at_300_k_w_per_m_k": [0.841, 0.768, 0.781], "by_temperature_w_per_m_k": {"100 K": 0.456, "150 K": 0.594, "200 K": 0.688, "250 K": 0.753, "300 K": 0.797, "400 K": 0.849, "500 K": 0.877, "600 K": 0.893}}, "dielectric_response": {"method": "Perturbation theory in r²SCAN+rVV10 by our DFT code, on a shifted 2×2×2 mesh, with the ions' part from the harmonic modes at Γ. One soft mode can dominate that part in a cell.", "known_error": "These weren't themselves checked against measurements. In 356 oxide cells both constants were a median 2% above those of a method in VASP, whose static constant erred by about 25% against measured oxides. That one was 1.6 to 1.8 times too high for five of nine films with much La or Zr, and only 0.4 to 0.6 of the four highest measured constants, those of Nb₂O₅, SrTa₂O₆, LaLuO₃ and a bismuth borate.", "electronic_dielectric_constant": 4.52, "static_dielectric_constant": 14.6, "mean_born_charges_e": {"In": 3.2, "O": -2.14, "Zn": 2.15}}, "notes_on_the_results": {"remarks": ["2 of the 6 melts showed Bragg peaks at first, and ended amorphous only when cooled again, faster."]}, "run_times": ["r²SCAN+rVV10 relaxation, perturbation theory with a field and Allen–Feldman sums in our DFT code (98 atoms): 627 s on 16 vCPUs (AMD EPYC)."]}